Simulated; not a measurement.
{"formula": "Ba3Sn2O7", "space_group": "I4/mmm", "property": "point defect", "of": {"defect": "Sb on Sn's site"}, "method": {"name": "r²SCAN supercell at one k-point, searched from several starting structures in PBEsol, relaxed in VASP, given its energies by single points in our DFT code, corrected for its size, and set against HSE06's band edges", "program": "VASP 6.6.1 for the supercells' structures, with our DFT code for their energies, our DFT code for the band edges and the permittivity, and pydefect 0.10.1 for the correction", "known_error": "Twenty donors' levels were 0.15 eV from measured ones on average, but the seven deeper than 0.1 eV were 0.4 off and the worst 1.4; formation energies were 0.5 eV off for Schottky and Frenkel pairs, nearly all in halides, and a like calculation of neutral oxygen vacancies was 0.8 eV off. All those tests but the oxygen vacancies' had VASP's energies for the supercells, and not our DFT code's. The cells weren't relaxed again in our DFT code, which would usually change the energies only slightly."}, "notes": ["Charges from +1 to −1 were calculated, in a supercell of 108 atoms whose images lie 12.4 Å apart. There, at one mean-value k-point, away from Γ, VASP relaxed ten defect structures with PBEsol, and then, with r²SCAN, the best at each charge that the defect held. A relaxation stops, often at its first step in the second functional, once it is predicted to gain under 4 meV more in the first or 8 meV in the second, and that gain is counted. One that runs out of steps may have up to 50 meV left. The size correction (after Kumagai and Oba) uses a static permittivity of 14.0 to 18.8 by axis.", "The remaining notes are on the crystal's structure and ground state.", "The gap in r²SCAN is typically 20 to 30% too narrow, by our tests."], "caution": "Some of these results are doubtful; see the notes after them.", "structure": {"cell": {"a": 4.148, "c": 21.564}, "sites": [["Ba", "2a", 0, 0, 0], ["Ba", "4e", 0, 0, 0.1853], ["Sn", "4e", 0, 0, 0.4038], ["O", "2b", 0, 0, 0.5], ["O", "4e", 0, 0, 0.3084], ["O", "8g", 0, 0.5, 0.0952]], "relaxed_in": "r²SCAN", "starting_structure": "a calculated one from the Open Quantum Materials Database"}, "values": {"host_band_gap_eV": 3.54, "stable_charges": [1, 0], "further_charges_may_be_stable": true, "transition_levels": [{"charges": "+1/0", "above_valence_band_eV": 3.52, "below_conduction_band_eV": 0.02, "kind": "shallow donor"}], "formation_energy_with_fermi_level_at_valence_band_top_eV": {"+1": -2.91, "0": 0.62}, "formation_energy_with_fermi_level_in_mid_gap_eV": -1.14, "growth_for_these_energies": {"favours_the_defect": "most", "chemical_potentials_from_elements_at_0_K_eV": {"Sb": -0.65, "Sn": -1.52}, "in_equilibrium_with": ["solid Ba₄Sb₂O₉ (structure by analogy)", "solid Ba₂Sb₂O₅ from the Materials Project"]}}, "ground_state": {"method": "r²SCAN", "program": "our DFT code", "energy_above_hull_meV_per_atom": 0, "magnetic_order": "none"}, "notes_on_the_results": {"notes": ["Aligned by the mean electrostatic potential, HSE06's valence-band top lies 0.83 eV below r²SCAN's, and its conduction-band bottom 0.12 eV above r²SCAN's, whose gap is 2.59 eV with the supercell's settings. These values leave out spin–orbit coupling, which hardly changes the ground state's gap. Unless it is said below, a deep level stays put while those edges move, so its depth changes by that edge's shift.", "The formation energies and levels are from single points in our DFT code with r²SCAN, at the same k-point, on the structures that VASP relaxed: the perfect cell's and the defect's at a charge of +1. The elements' energies are our DFT code's too, as the chemical potentials are. The structures, the spins, the orbitals that decide which states count and the band masses are VASP's. So are r²SCAN's own gap and band edges above.", "The level (+1/0) is shallow: no deeper state of its electron was found by a search that began in PBEsol, and a hydrogen-like model with a calculated band mass of 0.37 free-electron masses binds it by roughly 0.017 eV.", "At a charge of +1, it has 6 O at 2.01 Å, where Sn had 6 O at 2.07 Å.", "At a charge of −1 the extra electrons spread widely from each of the search's usual starting structures that settled in PBEsol, whose conduction band lies too low. So four distorted starting structures were relaxed again at a k-point where that band lies 0.77 eV higher. The lowest structure that kept those electrons localised gave no such state back at the usual k-point, with its atoms held. A DX centre isn't ruled out.", "O₂ is taken as no richer than at 1000 K and 1 bar, and all else is at 0 K. With the Fermi level less than 2.91 eV above the valence-band top its energy is below zero, so it would form until it had pushed the Fermi level back.", "Only the nearest neighbours are listed, so longer bonds may be left out. HSE06 often makes so wide a gap too narrow, by a few tenths of an eV or, in the widest, by over 2 eV, so levels may lie further from one edge or both than is given, and one just inside the true gap may be missed. The edges' error also passes into the formation energies of charged states, and of those with a shallow or localised carrier."]}, "run_times": {"this_property": ["Our DFT code, r²SCAN single point, 3 runs: from 6 s (12 atoms, 64 k-points) to 65 s (108 atoms, 1 k-point, charged cell) on 4 vCPUs (Intel Xeon), summing to 98 s.", "Our DFT code, HSE06 single point with band energies (12 atoms, 64 k-points, bands at 1 k-point): 16 min on 16 vCPUs (Intel Xeon).", "Our DFT code, r²SCAN single point with band energies (12 atoms, 147 k-points, bands at 4 k-points): 6 s on 4 vCPUs (AMD EPYC).", "Our DFT code, r²SCAN DFPT Γ-point phonons, permittivity and Born charges with their ground state (12 atoms, 100 k-points, further k-points of its own for the field's response): 27 s on 16 vCPUs (AMD EPYC).", "pydefect, finite-size charge corrections, 12 runs: 2 to 3 s each on 4 vCPUs, summing to 30 s.", "Its runs, timed or not, include those on the perfect crystal, and any on an element, but not those behind its hull of competing phases."]}}